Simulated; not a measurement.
{"formula": "C11H23FeN2SSi2", "space_group": "P-1", "property": "Bader charges", "method": {"name": "r²SCAN+rVV10, with Bader's analysis of the density", "program": "our DFT code", "known_error": "In our tests on over 100 crystals, our DFT code's and VASP's mean charges of an element differed by 0.01 e in the median, and by about 0.3 e at most, in perchlorates, where our DFT code's match a calculation with all the electrons."}, "notes": ["Sites are numbered by element in the order of the structure's list, and are given only where an element's atoms differ by 0.05 e or more.", "A Bader charge is not an oxidation state: in a salt it's usually smaller, and in an alloy it also counts how the atoms share the space.", "Our own script averages the atoms' charges, and gives any maximum of the density on a bond between two like atoms of a non-metal or metalloid to those atoms.", "The remaining notes are on the crystal's structure and ground state.", "Without a U, the gap in r²SCAN+rVV10 of a compound with moments on an open d shell can be several times too narrow.", "r²SCAN+rVV10 can choose the wrong magnetic order, or give one to a crystal that really has none."], "structure": {"cell": {"a": 8.963, "b": 9.086, "c": 11.235, "alpha": 106.25, "beta": 95.13, "gamma": 115.11}, "sites": [["N", "2i", 0.2128, 0.1801, 0.2813], ["N", "2i", 0.2503, 0.3706, 0.0816], ["H", "2i", 0.0469, 0.5095, 0.4171], ["H", "2i", 0.0119, 0.6176, 0.747], ["H", "2i", 0.0803, 0.0012, 0.5818], ["H", "2i", 0.0638, 0.2998, 0.9247], ["H", "2i", 0.1122, 0.8155, 0.3083], ["H", "2i", 0.1538, 0.845, 0.5453], ["H", "2i", 0.1776, 0.9645, 0.7068], ["H", "2i", 0.2022, 0.5343, 0.3288], ["H", "2i", 0.1834, 0.4472, 0.6119], ["H", "2i", 0.1835, 0.7874, 0.1651], ["H", "2i", 0.2078, 0.5802, 0.8882], ["H", "2i", 0.2516, 0.2892, 0.6015], ["H", "2i", 0.3037, 0.804, 0.3054], ["H", "2i", 0.3752, 0.4772, 0.5674], ["H", "2i", 0.3837, 0.1303, 0.5448], ["H", "2i", 0.3948, 0.8997, 0.7504], ["H", "2i", 0.3878, 0.2538, 0.7893], ["H", "2i", 0.4473, 0.4609, 0.2365], ["H", "2i", 0.4129, 0.7187, 0.762], ["H", "2i", 0.4373, 0.8578, 0.514], ["H", "2i", 0.4619, 0.0747, 0.1176], ["H", "2i", 0.4905, 0.8085, 0.034], ["H", "2i", 0.4732, 0.6759, 0.474], ["Fe", "2i", 0.1188, 0.1307, 0.1061], ["Si", "2i", 0.1178, 0.2688, 0.3871], ["Si", "2i", 0.346, 0.0943, 0.3121], ["C", "2i", 0.0857, 0.4387, 0.3413], ["C", "2i", 0.0936, 0.9016, 0.6113], ["C", "2i", 0.1849, 0.4031, 0.9858], ["C", "2i", 0.2242, 0.8528, 0.2686], ["C", "2i", 0.2456, 0.38, 0.5575], ["C", "2i", 0.2663, 0.5588, 0.9658], ["C", "2i", 0.4006, 0.4931, 0.1602], ["C", "2i", 0.4225, 0.6854, 0.047], ["C", "2i", 0.464, 0.1828, 0.4839], ["C", "2i", 0.4906, 0.6514, 0.1455], ["C", "2i", 0.4851, 0.8576, 0.7799], ["S", "2i", 0.152, 0.9419, 0.9539]], "relaxed_in": "r²SCAN+rVV10", "starting_structure": "a measured one from the Crystallography Open Database"}, "values": {"mean_charges_e": {"N": -1.74, "H": 0.03, "Fe": 1.33, "Si": 3.0, "C": -0.33, "S": -0.86}, "charges_of_unlike_sites_e": {"N1": -2.11, "N2": -1.37, "H1": 0.0, "H2": 0.02, "H3": 0.0, "H4": 0.1, "H5": 0.01, "H6": 0.01, "H7": 0.02, "H8": 0.02, "H9": 0.01, "H10": 0.01, "H11": 0.08, "H12": 0.01, "H13": 0.02, "H14": 0.01, "H15": 0.01, "H16": 0.02, "H17": 0.08, "H18": 0.1, "H19": 0.0, "H20": 0.01, "H21": 0.02, "H22": 0.1, "H23": 0.01, "C1": -0.78, "C2": -0.78, "C3": 0.51, "C4": -0.77, "C5": -0.76, "C6": -0.01, "C7": 0.52, "C8": -0.02, "C9": -0.76, "C10": -0.01, "C11": -0.78}, "mean_basin_volumes_Å3": {"N": 15.9, "H": 6.8, "Fe": 11.3, "Si": 4.2, "C": 12.6, "S": 32.3}}, "ground_state": {"method": "r²SCAN+rVV10", "program": "our DFT code", "energy_above_hull_meV_per_atom": 138, "magnetic_order": "antiferromagnetic"}, "notes_on_the_results": {"notes": ["The remaining notes are on the crystal's structure and ground state.", "Its volume ends 6% smaller than in the measured structure from which it began. The calculation leaves out thermal and zero-point expansion."]}, "run_times": {"this_property": ["Our DFT code, r²SCAN+rVV10 single point with Bader charges (80 atoms, 60 k-points, spin-polarised): 5.2 min on 16 vCPUs (Intel Xeon)."]}}